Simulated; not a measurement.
{"formula": "Lu4Al2O9", "space_group": "P2_1/c", "property": "relaxed structure and formation energy", "method": {"name": "r²SCAN", "program": "dft", "known_error": "On oxides and halides in our tests, it missed measured formation enthalpies by 0.07 eV per atom and volumes by 1% on average. Its competing phases and elements may have used any of our builds. Put on one zero, their energies agreed within 0.13 meV per atom in nine of ten, but about one magnetic run in fifty ended in another state."}, "notes": ["A learned potential took the relaxation's first steps, and DFT finished it. No distortion of lower symmetry was looked for, except any that an order of spins or orbitals brings, so the crystal may be unstable against one.", "The hull is built from a list of measured and predicted phases of these elements, in the same method. Most of those were relaxed by a learned potential and then loosely by DFT, which in a few left the potential's cell as it was.", "A label such as Lu1 counts that element's sites, in the structure's order.", "The formation energy is relative to hcp Lu (ferromagnetic in r²SCAN, unlike the real metal; the moments lower that metal by about 25 meV per Lu atom), fcc Al and O₂ molecules.", "Our list of phases has no other structure of this formula, so none was compared.", "The relaxed crystal is itself among the listed phases, one from the Materials Project.", "The gap in r²SCAN is typically 20 to 30% too narrow, by our tests."], "values": {"formation_energy_eV_per_atom": -3.657, "energy_above_hull_meV_per_atom": 41, "cohesive_energy_eV_per_atom": 7.0, "band_gap_eV": 4.59, "gap_is_direct": true, "least_direct_gap_eV": 4.59, "density_g_per_cm3": 7.7, "volume_Å3_per_atom": 12.9, "magnetic_order": "none", "dimensions_of_bonding": 3, "is_polar": false, "nearest_neighbours_Å": {"Al–O": 1.72, "Lu–O": 2.16}, "neighbours": {"Lu1 and Lu2": "6 O at 2.16 to 2.32 Å [LuO₆ octahedron, angles 75 to 114°; more O from 3.05 Å]", "Lu3 and Lu4": "7 O at 2.21 to 2.56 Å [more O from 3.31 Å]", "Al1 and Al2": "4 O at 1.72 to 1.76 Å [AlO₄, with angles of 94 to 124°]", "O1, O3, O5 and O7": "1 Al at 1.74 to 1.76 Å and 3 Lu at 2.16 to 2.56 Å", "O2": "4 Lu at 2.25 to 2.30 Å", "O4 and O6": "1 Al at 1.72 to 1.74 Å and 2 Lu at 2.19 to 2.26 Å", "O8": "2 Al at 1.75 and 1.76 Å (134° apart) and 2 Lu at 2.28 and 2.32 Å", "O9": "4 Lu (1 at 2.21, 1 at 2.22 and 2 at 2.25 Å)"}, "shortest_distances_of_other_pairs_Å": {"Lu–Al": 3.2, "Al–Al": 3.23, "Lu–Lu": 3.45}, "lowest_mixture_of_other_formulas": [{"formula": "Lu3Al5O12", "space_group": "Ia-3d", "share_of_atoms": 0.533, "formation_energy_eV_per_atom": -3.556, "structure_is_from": "the Materials Project"}, {"formula": "Lu2O3", "space_group": "Ia-3", "share_of_atoms": 0.467, "formation_energy_eV_per_atom": -3.86, "structure_is_from": "the Materials Project"}], "energy_above_that_mixture_meV_per_atom": 41}, "structure": {"cell": {"a": 7.185, "b": 10.267, "c": 11.034, "beta": 107.99}, "sites": [["Lu", "4e", 0.0216, 0.1012, 0.3037], ["Lu", "4e", 0.1598, 0.6208, 0.5816], ["Lu", "4e", 0.343, 0.1283, 0.9418], ["Lu", "4e", 0.4783, 0.6151, 0.2163], ["Al", "4e", 0.2147, 0.1728, 0.6272], ["Al", "4e", 0.3447, 0.67, 0.8895], ["O", "4e", 0.0706, 0.2333, 0.4812], ["O", "4e", 0.0781, 0.5079, 0.3924], ["O", "4e", 0.2043, 0.748, 0.2531], ["O", "4e", 0.2109, 0.0068, 0.6499], ["O", "4e", 0.2307, 0.2466, 0.2707], ["O", "4e", 0.3096, 0.5059, 0.849], ["O", "4e", 0.364, 0.7327, 0.0404], ["O", "4e", 0.4338, 0.2382, 0.6159], ["O", "4e", 0.437, 0.5071, 0.6102]], "relaxed_in": "r²SCAN", "before_relaxation": {"source": "a calculated one from the Materials Project", "space_group": "P2_1/c", "cell": {"a": 7.219, "b": 10.336, "c": 11.059, "beta": 108.11}, "sites": [["Lu", "4e", 0.0215, 0.0988, 0.3037], ["Lu", "4e", 0.1617, 0.6212, 0.5843], ["Lu", "4e", 0.3401, 0.126, 0.9385], ["Lu", "4e", 0.4768, 0.6122, 0.2175], ["Al", "4e", 0.2135, 0.1777, 0.6269], ["Al", "4e", 0.3442, 0.6744, 0.8889], ["O", "4e", 0.068, 0.2338, 0.4784], ["O", "4e", 0.0777, 0.5071, 0.393], ["O", "4e", 0.208, 0.7402, 0.2522], ["O", "4e", 0.2116, 0.0119, 0.6543], ["O", "4e", 0.2326, 0.2412, 0.2716], ["O", "4e", 0.3043, 0.5121, 0.8406], ["O", "4e", 0.3611, 0.7301, 0.0424], ["O", "4e", 0.4319, 0.2434, 0.6131], ["O", "4e", 0.4362, 0.5081, 0.6081]]}}, "notes_on_the_results": {"notes": ["Through its 6 to 7 O, each Lu shares edges with 4 to 7 Lu and 0 to 2 Al, and corners with 2 to 3 Lu and 1 to 5 Al. Through its 4 O, each Al shares edges with 2 Lu, and corners with 6 Lu and 1 Al (Al–O–Al 134°).", "No moments survive from a start with parallel spins.", "The band gap is direct, at Γ."]}, "run_times": {"relaxation_and_ground_state": ["The learned potential PET-MAD, first guess at the structure, which DFT may not use (60 atoms): 26 s on 4 vCPUs (AMD EPYC).", "r²SCAN single point, 2 runs (60 atoms): 55 s (16 k-points, spin-polarised) and 2.2 min (48 k-points) on 4 vCPUs (Intel Xeon 6975P-C).", "r²SCAN relaxation (60 atoms, 16 k-points, 5 steps): 92 s on 4 vCPUs (Intel Xeon 6975P-C).", "r²SCAN single point with band energies (60 atoms, 16 k-points, bands at 62 k-points): 45 s on 16 vCPUs (Intel Xeon 6975P-C).", "r²SCAN single point with band energies, 2 runs (60 atoms, 16 k-points): 62 s (bands at 20 k-points) and 72 s (bands at 15 k-points) on 4 vCPUs (Intel Xeon 6975P-C).", "Together these used 41 vCPU-minutes."]}}